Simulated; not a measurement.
{"formula": "Bi6SbO12", "space_group": "R-3", "property": "electric field gradients and quadrupole couplings", "method": {"name": "r²SCAN", "program": "dft", "known_error": "In our tests on 74 crystals, 83 quadrupole couplings of various elements lay typically 10% from the measured ones, and within 25% four times in five, though small ones can be far off."}, "notes": ["The gradients are for atoms at rest. Vzz is the tensor's principal value of largest size. A coupling is the size of eQVzz/h, for the isotope's tabulated quadrupole moment Q (Stone, IAEA, INDC(NDS)-0833, 2021, and for Bi arXiv:2503.19488). A site's number counts its element's sites in the structure's order. The gradients are calculated with harder PAW data than usual, which can change the gradients at elements other than Bi by about a tenth.", "Spin–orbit coupling is left out, which can move the gradients at and beside Bi and Sb. In our tests it moved some heavy elements' by next to nothing, and Bi's in Bi₂Se₃ by over half."], "caution": "Some of these results are doubtful; see the notes after them.", "values": {"sites": {"Bi": {"Vzz_1e21_V_per_m2": -18.1, "asymmetry": 0.89, "Vzz_axis": "at 49° to its shortest bond (to O)", "isotope": "209Bi", "quadrupole_coupling_size_MHz": 185, "highest_NQR_line_MHz": 28.7}, "Sb": {"Vzz_1e21_V_per_m2": 1.96, "asymmetry": 0.0, "isotope": "121Sb", "quadrupole_coupling_size_MHz": 25.7, "highest_NQR_line_MHz": 7.71}, "O1": {"Vzz_1e21_V_per_m2": -6.16, "asymmetry": 0.69, "isotope": "17O", "quadrupole_coupling_size_MHz": 3.82, "highest_NQR_line_MHz": 1.06}, "O2": {"Vzz_1e21_V_per_m2": 9.24, "asymmetry": 0.42, "isotope": "17O", "quadrupole_coupling_size_MHz": 5.72, "highest_NQR_line_MHz": 1.66}}}, "structure": {"cell": {"a": 10.328, "c": 9.416}, "sites": [["Bi", "18f", 0.0469, 0.2425, 0.66], ["Sb", "3a", 0, 0, 0], ["O", "18f", 0.0388, 0.2046, 0.3882], ["O", "18f", 0.045, 0.1802, 0.8843]], "relaxed_in": "r²SCAN", "starting_structure": "a calculated one from the Alexandria database"}, "ground_state": {"method": "r²SCAN", "program": "dft", "energy_above_hull_meV_per_atom": 56, "magnetic_order": "none"}, "notes_on_the_results": {"notes": ["By Löwdin's projections, Bi's p orbital along the axis of Vzz holds 0.59 electrons, and the two across it 0.52 each on average. These counts move charge from anions to cations, so they compare only between sites with like neighbours, and to about 0.03 electron. In our tests an imbalance of under 0.2 electron followed the gradient poorly.", "At Sb, O1 and O2, a coarser mesh of k-points may change the gradient by up to a quarter, or by 0.04 × 10²¹ V/m² where it is small.", "Where the asymmetry is near 1, Vzz's sign and axis say little.", "The remaining notes are on the crystal's structure and ground state.", "The ground state's Fermi level lies about 0.1 eV below a gap of about 3.0 eV, with 1 hole between them for every 19 atoms."]}, "run_times": {"this_property": ["r²SCAN single point with electric field gradients, 2 runs (19 atoms, 800 eV cutoff): 34 s (325 k-points) and 64 s (800 k-points) on 16 vCPUs (AMD EPYC).", "r²SCAN single point (19 atoms, 325 k-points): 16 s on 16 vCPUs (AMD EPYC).", "Together these used 30 vCPU-minutes."]}}